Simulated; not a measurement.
{"formula": "FeRhSb4", "space_group": "P-1", "property": "Bader charges", "method": {"name": "r²SCAN, with Bader's analysis of the density", "program": "our DFT code", "known_error": "In our tests on over 100 crystals, our DFT code's and VASP's mean charges of an element differed by 0.01 e in the median, and by about 0.3 e at most, in perchlorates, where our DFT code's match a calculation with all the electrons."}, "notes": ["Sites are numbered by element in the order of the structure's list, and are given only where an element's atoms differ by 0.05 e or more.", "A Bader charge is not an oxidation state: in a salt it's usually smaller, and in an alloy it also counts how the atoms share the space.", "Our own script averages the atoms' charges, and gives any maximum of the density on a bond between two like atoms of a non-metal or metalloid to those atoms.", "Electrons between the atoms, as in an electride, count as an atom's unless the density has a maximum there.", "The values leave out spin–orbit coupling.", "The remaining notes are on the crystal's structure and ground state.", "r²SCAN puts the magnetic metals Cr, Fe and Co too low in energy beside many of their compounds, so one that has been made can seem unstable, most of all where that element is among its competing phases.", "r²SCAN can give a metal moments that are too large, or that the real one lacks, and can choose the wrong order."], "values": {"mean_charges_e": {"Fe": 0.1, "Rh": -0.56, "Sb": 0.12}, "charges_of_unlike_sites_e": {"Sb1": 0.06, "Sb2": 0.05, "Sb3": 0.19, "Sb4": 0.16}, "mean_basin_volumes_Å3": {"Fe": 13.5, "Rh": 18.6, "Sb": 24.5}}, "structure": {"cell": {"a": 6.57, "b": 6.674, "c": 6.688, "alpha": 62.6, "beta": 89.82, "gamma": 89.92}, "sites": [["Fe", "2i", 0.0008, 0.2514, 0.2372], ["Rh", "2i", 0.5, 0.275, 0.7221], ["Sb", "2i", 0.1371, 0.1563, 0.6388], ["Sb", "2i", 0.1378, 0.6446, 0.1608], ["Sb", "2i", 0.3566, 0.6633, 0.6666], ["Sb", "2i", 0.3601, 0.145, 0.1409]], "relaxed_in": "r²SCAN", "starting_structure": "a calculated one, made by putting other elements into a structure from the Materials Project or the Crystallography Open Database and relaxing it with the learned potential PET-OMat"}, "ground_state": {"method": "r²SCAN", "program": "our DFT code", "energy_above_hull_meV_per_atom": 90, "magnetic_order": "antiferromagnetic"}, "notes_on_the_results": {"notes": ["The remaining notes are on the crystal's structure and ground state.", "The crystal's relaxation began in space group P2/m with 6 atoms in the primitive cell, and didn't keep that symmetry."]}, "run_times": {"this_property": ["Our DFT code, r²SCAN single point with Bader charges (24 atoms, 192 k-points, spin-polarised): 5.8 min on 16 vCPUs (Intel Xeon)."]}}